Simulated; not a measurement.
{"formula": "Pb2ZrTiO6", "space_group": "Cm", "property": "Pockels effect", "method": {"name": "r²SCAN perturbation theory for χ⁽²⁾, the Raman tensors, the Born charges and the vibrations at Γ, in a clamped cell at 0 K and at low optical frequency", "program": "The DFT code, with our own scripts for combining those by Veithen, Gonze and Ghosez's formula", "known_error": "In our tests on ten bulk crystals with gaps over 1.5 eV in r²SCAN, a main entry was typically 16% from the measured one and 0.6 to 1.3 times it, but three or four times off against films of AlN and GaN, and other entries were rougher."}, "notes": ["r is in Voigt's notation, with x, y and z along a, b and c. Symmetry gives the entries that aren't listed, and all change sign in the inverted crystal.", "Each largest value is over all polarisations of the light and directions of the field. The field's sense, which isn't given, is the one that makes r positive, and its parts' signs follow that.", "A field E changes the refractive index n by −n³rE/2.", "A direction in square brackets is a lattice vector's.", "The electrons' and the ions' parts are given for the six largest entries only.", "Where a cation has a lone pair, as Pb, Bi and Sn can, r²SCAN can greatly overstate the polar distortion, as it did in PbTiO₃ and Sn₂P₂S₆.", "The values leave out spin–orbit coupling.", "The remaining notes are on the crystal's structure and ground state.", "In a wide-gap oxide of Ti, V, Nb, Ta, Mo or W, the gap in r²SCAN is typically 0 to 15% below the measured edge of absorption, by our tests.", "With spin–orbit coupling a gap in r²SCAN is usually too narrow, so it needn't be nearer the real one than the gap without."], "caution": "Some of these results are doubtful; see the notes after them.", "structure": {"cell": {"a": 5.962, "b": 5.804, "c": 7.983, "beta": 90.44}, "sites": [["Pb", "2a", 0, 0, 0], ["Pb", "2a", 0.001, 0, 0.5207], ["Zr", "2a", 0.4454, 0, 0.2727], ["Ti", "2a", 0.4693, 0, 0.7731], ["O", "2a", 0.3984, 0, 0.0136], ["O", "2a", 0.4001, 0, 0.5399], ["O", "4b", 0.1559, 0.2506, 0.7797], ["O", "4b", 0.1641, 0.2363, 0.2844]], "relaxed_in": "r²SCAN", "starting_structure": "a calculated one from the Materials Project"}, "values": {"largest_r_pm_per_V": 30.2, "largest_n3r_pm_per_V": 404, "largest_n3r_over_the_permittivity_along_the_field_pm_per_V": 7.33, "of_the_largest_r": {"light_polarised": "along [1 0 −1]", "field": "at θ = 6° from z and φ = 180° from x", "electrons_part_pm_per_V": 1.4, "ions_part_pm_per_V": 28.8, "clamped_permittivity_along_the_field": 145.0, "vibrations_that_give_most": [{"frequency_cm-1": 54, "part_pm_per_V": 21.6, "kinetic_energy": "49% on O, 34% on Pb and 11% on Zr"}, {"frequency_cm-1": 210, "part_pm_per_V": 4.16, "kinetic_energy": "53% on Zr and 38% on O"}]}, "of_the_largest_n3r_over_the_permittivity": {"light_polarised": "along [1 0 −1]", "field": "at θ = 68° from z and φ = 180° from x", "refractive_index": 2.37, "r_pm_per_V": 14.0, "electrons_part_pm_per_V": 1.53, "ions_part_pm_per_V": 12.5, "clamped_permittivity_along_the_field": 25.4, "vibrations_that_give_most": [{"frequency_cm-1": 54, "part_pm_per_V": 3.96, "kinetic_energy": "49% on O, 34% on Pb and 11% on Zr"}, {"frequency_cm-1": 349, "part_pm_per_V": 1.91, "kinetic_energy": "62% on O and 38% on Ti"}]}, "r_pm_per_V": {"r53": 25.2, "r33": -11.9, "r11": 9.92, "r23": -7.75, "r13": 5.16, "r31": 4.7, "r42": -3.82, "r51": 3.64, "r62": 1.17, "r21": 0.5}, "electrons_parts_pm_per_V": {"r53": 1.22, "r33": -0.18, "r11": 1.17, "r23": -0.22, "r13": -0.01, "r31": 1.11}, "ions_parts_pm_per_V": {"r53": 24.0, "r33": -11.7, "r11": 8.75, "r23": -7.53, "r13": 5.17, "r31": 3.58}, "refractive_indices_for_light_polarised": {"at θ = 79° from z and φ = 180° from x": 2.321, "at θ = 11° from z and φ = 0° from x": 2.435, "along b": 2.458}}, "measured": ["Measured on PbZr0.5Ti0.5O3 (alloy, P4mm): refractive index 2.54 (film, ellipsometry at 633 nm)."], "ground_state": {"method": "r²SCAN", "program": "dft", "energy_above_hull_meV_per_atom": 29, "magnetic_order": "none"}, "notes_on_the_results": {"notes": ["The electrons' response keeps r²SCAN's own gap, which is about 3.2 eV on its k-mesh, though a mesh can miss the band edges. The cell is clamped, as above its acoustic resonances, so the part that a piezoelectric strain adds is left out.", "An error of 0.06 eV/Å² in the force constants could change the largest r by up to about 4.24 pm/V.", "The product n³r is largest for about the same light and field as r.", "The remaining notes are on the crystal's structure and ground state.", "The crystal's relaxation began in space group P1 with 10 atoms in the primitive cell, and ended within 0.03 Å of the higher symmetry of space group Cm.", "Another structure of this formula, one from the Materials Project in space group P4mm, lies 8 meV per atom below the crystal."]}, "run_times": {"this_property": ["r²SCAN DFPT Raman tensors and χ⁽²⁾ with their ground state (10 atoms, 32 k-points, 108-point k-mesh for the density and further k-points of its own for the field's response): 2.6 min on 16 vCPUs (AMD EPYC).", "r²SCAN DFPT Γ-point phonons, permittivity and Born charges with their ground state (10 atoms, 64 k-points, further k-points of its own for the field's response): 26 s on 16 vCPUs (AMD EPYC).", "r²SCAN DFPT Γ-point phonons with their ground state (10 atoms, 280 k-points): 73 s on 16 vCPUs (AMD EPYC).", "Together these used 68 vCPU-minutes."]}}